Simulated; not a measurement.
{"property": "XPS core-level shifts at a defect", "host": "silicon", "formula": "Si", "space_group": "Fd-3m", "defect": "Sb on a site of Si next to an interstitial H", "symbol": "Sb_Si–H_i(0)", "charge": 0, "series": ["Core-level shifts of Sb in silicon", "Core-level shifts of the host's atoms around a guest on a site of Si next to an interstitial H in silicon"], "method": "Every value is calculated by DFT, and not measured, in the plane-wave PAW program VASP 6.6.1. The cell has 216 sites, on a lattice from r²SCAN in our DFT code, with one mean-value k-point, a cutoff of 320 eV and the PAW files H, Sb_d_GW and Si_GW. The start is the lowest state of this charge in an earlier search of many sites, shapes and spins, in r²SCAN and HSE06. Its relaxation is in the meta-GGA r²SCAN, as a closed shell. That state's bonds, charges and core levels are used to choose at most three atoms, within 5.5 Å of the defect. On that structure, r²SCAN, the screened hybrid HSE06 and the GGA PBEsol give each one's binding energy as the difference of two total energies (ΔSCF), without and with a whole core hole. Its electron leaves the cell, the valence electrons relax, and the atoms and the other core electrons are held. The hole has no spin, and there is no spin–orbit coupling. Such an energy holds a constant of the PAW file, so only its shift is given, from a reference in the same supercell. Our own code aligns each cell with the perfect one by its far atoms' core levels, and takes out the potential of a charged defect's images, as Kumagai and Oba's point charges (Phys. Rev. B 89, 195205) in the crystal's calculated static permittivity. The warm-ups start from neutral atoms' density, which in a charged cell draws a harmless warning from VASP's mixer (BRMIX).", "definitions": "A positive shift is to a higher binding energy. It's that between two peaks of one sample, with one Fermi level, in the limit of few defects. A defect that moves the Fermi level also moves all the peaks together, which isn't counted. A charged defect's own potential is counted, with no screening by free carriers or by a nearby defect of the other sign. The initial-state part is from the Kohn–Sham core level in the ground state, and the screening part is the rest, which is negative where the electrons screen the hole better than at the reference. The final state is the one that an SCF with a closed shell reached, and there are no satellites, widths or intensities. Few atoms lie beside a dilute defect, so a shift doesn't show that its peak could be seen. A small v is a vacancy.", "lab_check": "This method missed its lab check, whose mark was a mean miss of 25%. On 36 shifts of a host's atom with one or two known bonds changed, r²SCAN's mean miss was 0.63 eV, or 56% of the measured shifts' mean size (59% in HSE06 and 52% in PBEsol). Of the 34 that were measured at 0.3 eV or more, it gave 33 the right sign and 1 almost no shift, but it gave the smaller shift of Si–H in silicon the wrong sign. All are lines of O, C, Si, Ge or As, so no metal's line was checked, and none was measured at a lone defect in a bulk crystal. They are of the same bond at a surface, at an interface or in a film, where its strain, screening and charge differ. Our shift was too large in 13 of the 14 where our defect was charged (mostly O–H), and too small in 15 of the 22 where it was neutral. On 6 shifts between two forms of a guest, mostly in heavily doped or implanted samples, r²SCAN's mean miss was 2.55 eV (89%), with every sign right. Most of that miss is from two shifts in SiO₂ between forms of opposite charge, which it made about 2.5 times too large.", "known_error": "In our tests in r²SCAN, a cell about twice as large moved 35 shifts at 16 charged defects by a mean 0.02 eV (1.5% of their mean size) and at most 0.08, and 12 shifts at 6 neutral ones by a mean 0.04 eV (6%) and at most 0.15, at a deep defect in silicon. A cutoff of 600 eV with harder PAW files for the light elements moved 20 shifts by a mean 0.01 eV (0.7%). Like atoms' core levels in the perfect cells differ by up to 0.04 eV, and mostly by under 0.01, so a shift of under 0.1 eV means little. Searching 61 defects again, with three times the random moves, found a lower state at 7 of their 183 stable charges (4%).", "notes": ["H has no core level.", "With one k-point, atoms that should be alike beside a deep defect in silicon can differ in their places and shifts, and the most shifted of them is the one given. ", "In our tests on a few gas molecules, the frozen core of this PAW file for Si made Si 2p shifts about 10% larger than all-electron ΔSCF's in PySCF with bonds to F or Cl, and about 20% with bonds to O."], "lines": [{"line": "Sb 3d", "atom": "Sb2", "which": "the defect's own Sb", "neighbours_in_r²SCAN": "4 Si at 2.56 to 2.88 Å", "against": "the line of Sb_Si(+1) in the same crystal", "shift_eV": {"r²SCAN": -0.88, "HSE06": -0.9, "PBEsol": -0.81}, "agreement_between_methods": "The three methods agree on the sign. They span 0.09 eV, or 10% of their mean size.", "parts_in_r²SCAN_eV": {"initial_state": -0.87, "screening": -0.01}, "alignment_and_images_included_in_r²SCAN_eV": -0.21, "reference_sites_in_r²SCAN": [{"neighbours": "4 Si at 2.56 Å"}]}, {"line": "Si 2p", "atom": "Si9", "which": "the Si whose bonds the defect changes most, or one of several such, which is on or near a site of its own, 2.6 Å from the nearest part of the defect", "neighbours_in_r²SCAN": "3 Si at 2.34 to 2.35 Å and 1 Sb at 2.56 Å", "against": "the line of Si in the perfect crystal", "shift_eV": {"r²SCAN": 0.14, "HSE06": 0.15, "PBEsol": 0.13}, "agreement_between_methods": "The three methods agree on the sign. They span 0.02 eV, or 14% of their mean size.", "parts_in_r²SCAN_eV": {"initial_state": 0.21, "screening": -0.07}, "alignment_and_images_included_in_r²SCAN_eV": 0.02, "reference_sites_in_r²SCAN": [{"neighbours": "4 Si at 2.36 Å"}]}, {"line": "Si 2p", "atom": "Si3", "which": "of the Si at and around the defect, the one with the largest negative initial-state shift, which is on or near a site of its own, 1.6 Å from the nearest part of the defect", "neighbours_in_r²SCAN": "1 H at 1.56 Å, 3 Si at 2.33 Å and 1 Sb at 2.88 Å", "against": "the line of Si in the perfect crystal", "shift_eV": {"r²SCAN": -0.14, "HSE06": -0.13, "PBEsol": -0.14}, "agreement_between_methods": "The three methods agree on the sign. They span 0.01 eV, or 7% of their mean size.", "parts_in_r²SCAN_eV": {"initial_state": -0.17, "screening": 0.03}, "alignment_and_images_included_in_r²SCAN_eV": 0.02, "reference_sites_in_r²SCAN": [{"neighbours": "4 Si at 2.36 Å"}]}], "structure_in_r²SCAN": {"shape": "One H lies between the sites, with 1 Si at 1.56 Å. One Sb lies on a 4-fold site of Si, with 4 Si at 2.56 to 2.88 Å. Those two atoms are 4.43 Å apart.", "largest_force_eV_per_Å": 0.02, "triplet_above_the_closed_shell_at_this_structure_and_k_point_eV": 1.1, "nearest_and_most_shifted_atoms": {"columns": "atom, x, y and z (Å from the defect's middle), and initial-state shift (eV; Sb 3d and Si 2p) from its own site in the perfect crystal, or for one of the defect's own atoms from its reference", "rows": ["H1 -1.279 -1.280 1.280 –", "Sb2 1.280 1.280 -1.280 -0.87", "Si3 -0.381 -0.381 0.382 -0.17", "Si4 0.049 -2.727 2.727 -0.09", "Si5 -2.727 -2.727 -0.048 -0.09", "Si6 -2.727 0.049 2.727 -0.09", "Si7 2.839 -0.027 -2.839 +0.21", "Si8 -0.027 2.839 -2.839 +0.21", "Si9 2.839 2.839 0.027 +0.21", "Si10 1.456 -1.393 1.394 -0.16", "Si11 -1.394 1.456 1.394 -0.16", "Si12 -1.394 -1.393 -1.455 -0.16", "Si13 -1.324 -4.050 1.324 -0.04", "Si14 -1.324 -1.324 4.051 -0.04", "Si15 -4.051 -1.324 1.324 -0.04", "Si16 1.400 -1.344 -4.146 +0.04", "Si17 1.399 -4.079 4.079 -0.14"]}, "references": {"Sb_Si(+1)": "One Sb lies on a 4-fold site of Si, with 4 Si at 2.56 Å."}, "primitive_cell_Å": ["0.0000 2.7221 -2.7221", "-2.7221 -2.7221 0.0000", "0.0000 2.7221 2.7221"], "supercell_matrix": [[-3, -6, -3], [-3, 0, 3], [-3, 0, -3]], "nearest_image_Å": 16.3}, "run_times": ["r²SCAN relaxation in VASP, with core levels and a triplet's single point, 2 runs (216 to 217 atoms): 924 to 1,178 s each on 16 vCPUs (AMD EPYC, Intel Xeon).", "r²SCAN relaxation of the perfect cell in VASP, with core levels and Bader charges (216 atoms): 466 s on 16 vCPUs (AMD EPYC).", "r²SCAN single point in VASP, and its Bader charges in critic2 (216 atoms): 447 s on 16 vCPUs (Intel Xeon).", "r²SCAN single points without a core hole and with each, in VASP, from a semilocal warm-up, 3 runs (216 to 217 atoms): 488 to 1,389 s each on 16 vCPUs (AMD EPYC, Intel Xeon).", "HSE06 single point without a core hole, in VASP, from a semilocal warm-up, 3 runs (216 to 217 atoms): 1,251 to 2,013 s each on 16 vCPUs (AMD EPYC, Intel Xeon).", "HSE06 single point with a core hole, in VASP, from a semilocal warm-up, 5 runs (216 to 217 atoms): 870 to 2,431 s each on 16 vCPUs (AMD EPYC, Intel Xeon).", "PBEsol single points without a core hole and with each, in VASP, from a semilocal warm-up, 3 runs (216 to 217 atoms): 297 to 808 s each on 16 vCPUs (AMD EPYC).", "PBEsol single point without a core hole, in VASP, from a semilocal warm-up (216 atoms): 156 s on 16 vCPUs (AMD EPYC)."]}